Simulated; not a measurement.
{"series": "The hops that limit the travel of guests with a vacancy of B in zinc-blende BAs, at the charge -2", "what_changes": "the guest", "about": "These values are gathered from the members' own records, and the series may have further members that aren't given here. A pair of members is compared in the methods that have both. The methods disagree on it if two put it in opposite orders, each by more than any stated margin, and it's otherwise too close to tell if one is within that margin. Signs are counted likewise. A percentage is null where the mean size is within the margin. Agreement between methods doesn't show that they're right.", "quantities": [{"quantity": "the migration volume, in Å³", "methods_and_checks": ["Plane-wave PAW DFT, from supercells' stresses, with each method on its own lattice. This kind missed its check against measurements. The main methods missed five measured migration volumes, all small, by 93% of their mean size on average. Only one was in a host with a gap, germanium, where r²SCAN has the right sign but over twice the size. No saddle's anisotropy was checked. A migration volume can depend on the supercell's size, mostly in oxides and Ge. In r²SCAN a larger supercell changed 13 of 77 migration volumes by over 10% and 0.5 Å³, with a median of 19% among those. Ten of them were among the 32 in oxides, and two among the five in Ge."], "members": [{"member": "Ge on a site of B paired with a vacancy of B", "note": "The atom that moves most is B.", "r²SCAN": 3.0, "HSE06": 2.4, "PBEsol": 2.4}, {"member": "Si on a site of B paired with a vacancy of B", "note": "The atom that moves most is B.", "r²SCAN": 2.7, "HSE06": 2.1, "PBEsol": 2.2}, {"member": "Zr on a site of B paired with a vacancy of B", "note": "The atom that moves most is B."}]}]}